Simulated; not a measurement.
{"formula": "HoOCl", "space_group": "P4/nmm", "property": "Bader charges", "method": {"name": "r²SCAN, with Bader's analysis of the density", "program": "our DFT code", "known_error": "In our tests on ten compounds of lanthanides with 4f in the core, our DFT code's charge on the lanthanide was 0.03 to 0.08 e higher than VASP's, and no other element's differed by more."}, "notes": ["A Bader charge is not an oxidation state: in a salt it's usually smaller, and in an alloy it also counts how the atoms share the space.", "Our own script averages the atoms' charges, and gives any maximum of the density on a bond between two like atoms of a non-metal or metalloid to those atoms.", "The remaining notes are on the crystal's structure and ground state.", "A real form can lie above another if it is made at high pressure or temperature. DFT can also misrank two forms, as r²SCAN puts rutile above anatase, and hcp Co above bcc.", "Ho is calculated as trivalent, with its 4f electrons held in the core, so their moment and levels are left out. Its PAW file is pslibrary's, regenerated with an added f projector that was set by agreement with VASP.", "The gap in r²SCAN is usually too narrow, but the 4f levels that are left out, above all Pr's and Tb's, can really lie inside a wide gap, and make the real one narrower still."], "structure": {"origin_choice": 2, "cell": {"a": 3.851, "c": 6.69}, "sites": [["Ho", "2c", 0.25, 0.25, 0.1661], ["O", "2a", 0.75, 0.25, 0], ["Cl", "2c", 0.25, 0.25, 0.6309]], "relaxed_in": "r²SCAN", "starting_structure": "a measured one from the Crystallography Open Database"}, "values": {"mean_charges_e": {"Ho": 2.18, "O": -1.38, "Cl": -0.79}, "mean_basin_volumes_Å3": {"Ho": 13.6, "O": 11.6, "Cl": 24.3}}, "ground_state": {"method": "r²SCAN", "program": "our DFT code", "energy_above_hull_meV_per_atom": 24, "magnetic_order_without_4f_moments": "none"}, "notes_on_the_results": {"notes": ["The remaining notes are on the crystal's structure and ground state.", "The crystal lies 24 meV per atom above another structure of this formula, one built by analogy with a form of DyOCl, in space group R-3m."]}, "run_times": {"this_property": ["Our DFT code, r²SCAN single point with Bader charges (6 atoms, 384 k-points): 14 s on 4 vCPUs (Intel Xeon)."]}}